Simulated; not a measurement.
{"formula": "Ba3MgIr2O9", "space_group": "P6_3/mmc", "property": "vacancy", "of": {"defect": "Ir vacancy", "charge": 0}, "method": {"name": "r²SCAN supercell, relaxed in a fixed cell", "program": "dft", "known_error": "In 25 pure metals the vacancy's energy was 0.3 eV from the measured one on average and up to 1.1 eV off; no alloy or metallic compound was checked, and of magnetic compounds only two oxides, whose O vacancies were 0.3 and 0.9 eV too high."}, "notes": ["The values leave out spin–orbit coupling.", "The remaining notes are on the crystal's structure and ground state.", "Without a U, r²SCAN can turn an insulating oxide or halide with moments into a metal.", "The magnetic orders were compared without spin–orbit coupling, which is strong on Ir, and can change which is lowest.", "r²SCAN can give a metal moments that are too large, or that the real one lacks, and can choose the wrong order."], "caution": "The crystal's structure or ground state is in some doubt; see the notes after the results.", "structure": {"cell": {"a": 5.759, "c": 14.18}, "sites": [["Ba", "2b", 0, 0, 0.25], ["Ba", "4f", "1/3", "2/3", 0.0849], ["Mg", "2a", 0, 0, 0], ["Ir", "4f", "1/3", "2/3", 0.6602], ["O", "6h", 0.5099, 0.0198, 0.25], ["O", "12k", 0.1728, 0.3456, 0.5832]], "relaxed_in": "r²SCAN", "starting_structure": "a calculated one from the Materials Project"}, "values": {"formation_energy_with_its_atom_put_in_its_element_eV": null, "element_as": null, "change_of_net_moment_muB": null}, "ground_state": {"method": "r²SCAN", "program": "dft", "energy_above_hull_meV_per_atom": 6, "magnetic_order": "antiferromagnetic"}, "notes_on_the_results": {"notes": ["Its energy isn't settled. The crystal itself has a lower form, into which the defect lets it relax. With the atom put back, the supercell of 120 atoms relaxes to 5 meV per atom under the crystal, or 0.57 eV in all. There Ir has moved furthest, by 0.07 Å, and to within 0.1 Å the space group is P6_3/mmc. In a metal, so small a gain may come from the sampling of k-points. It changes the moments of atoms over 5.6 Å away by up to 0.5 μB, so the supercell has left the crystal's magnetic state. In a supercell of 120 atoms that repeats every 11.5 Å, the calculation gave 4.82 eV for the vacancy, against fcc Ir (space group Fm-3m). The vacancy is set against the supercell relaxed without it, which lies 0.57 eV under the undistorted crystal. The cell's net moment changed by 1.08 μB. A lone vacancy's energy in this crystal may be very different, so nothing here counts as a value. A learned potential (PET-OMat) gave DFT its first guess.", "The remaining notes are on the crystal's structure and ground state.", "Spin–orbit coupling takes the ground state's density of states at the Fermi level from 0.18 to 0.54 per eV per atom. So large a change may come from a sharp peak, and is then unreliable.", "By the formula's charges, its Ir has four 5d electrons, and in an octahedron spin–orbit coupling usually leaves such an ion with no moment (J = 0). So the real crystal may well have no moments on Ir, and no order of them. In our tests K₂OsBr₆ and Ba₂YIrO₆ kept their moments even with the coupling, though both are really non-magnetic (Warzanowski et al., doi:10.1103/PhysRevB.108.125120, 2023; and Hammerath et al., arXiv:1707.06027, 2017).", "Spin–orbit coupling takes the ground state's largest spin moment from 0.34 to 0.23 μB."]}, "run_times": {"this_property": ["Choice of a supercell: 1 s on 16 vCPUs (Intel Xeon).", "The learned potential PET-OMat, relaxations of a supercell with a vacancy (119 atoms, 1 defect position): 1.9 min on 16 vCPUs (AMD EPYC).", "r²SCAN relaxation in a fixed cell, 4 runs (16 k-points, spin-polarised): from 6.2 min (119 atoms, 10 steps) to 22 min (119 atoms, 19 steps) on 16 vCPUs (AMD EPYC), summing to 43 min.", "r²SCAN single point, 5 runs (spin-polarised): from 34 s (60 atoms, 32 k-points) to 12 min (119 atoms, 96 k-points) on 16 vCPUs (AMD EPYC), summing to 29 min.", "Together these used 20 vCPU-hours.", "Its runs, timed or not, include those on the perfect crystal, but not any shared ones behind its element's energy."]}}